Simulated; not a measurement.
{"formula": "LuRuGa2", "space_group": "P2_1/m", "property": "plasma frequency and Fermi velocity", "method": {"name": "r²SCAN", "program": "The DFT code and BoltzTraP2 26.3.1", "known_error": "In our tests on 28 metals, its plasma frequencies missed the measured ones by 13% in the median and were mostly too high, most of all in the magnets Fe and FeSn, at 1.7 and 2.6 times the measured."}, "notes": ["BoltzTraP2 interpolated the bands from 1130 irreducible k-points. The sums over the Fermi surface are at 300 K, without spin–orbit coupling. The plasma frequency is Drude's, unscreened. All electrons are taken to have one mean free path λ, which isn't calculated. Correlations that make electrons heavier are left out."], "structure": {"cell": {"a": 4.398, "b": 6.254, "c": 5.289, "beta": 108}, "sites": [["Lu", "2e", 0.0566, 0.25, 0.1511], ["Ru", "2e", 0.8652, 0.25, 0.6007], ["Ga", "4f", 0.4077, 0.0499, 0.7257]], "relaxed_in": "r²SCAN", "starting_structure": "a calculated one from the Open Quantum Materials Database"}, "values": {"plasma_frequency_eV": 3.55, "rms_fermi_velocity_1e5_m_per_s": 4.42, "resistivity_times_mean_free_path_1e-16_ohm_m2": 18.3, "lowest_plasma_frequency_eV": 3.16, "highest_plasma_frequency_eV": 4.18, "resistivity_times_mean_free_path_along_best_axis_1e-16_ohm_m2": 12.8, "resistivity_times_mean_free_path_along_worst_axis_1e-16_ohm_m2": 23.9}, "ground_state": {"method": "r²SCAN", "program": "dft", "energy_above_hull_meV_per_atom": 19, "magnetic_order": "none"}, "notes_on_the_results": {"notes": ["The plasma frequency is 4.18 eV at 14° from a, 3.22 along b and 3.16 at 14° from the normal to the ab plane, with a root mean square of 3.55. On their own k-mesh, these sums have 0.43 states per eV and atom at the Fermi level.", "The resistivity times λ is 12.8 × 10⁻¹⁶ Ω m² at 17° from a, 22.7 at 17° from the normal to the ab plane and 23.9 along b, with a harmonic mean of 18.3."]}, "run_times": {"this_property": ["r²SCAN single point with band energies, 5 runs (8 atoms, 320 k-points): from 12 s (bands at 161 k-points) to 22 s (bands at 1,130 k-points) on 16 vCPUs (Intel Xeon), summing to 88 s.", "BoltzTraP2, band interpolation and Boltzmann transport, 3 runs (8 atoms, 6 bands): from 7 s (161 irreducible k-points) to 12 s (1,130 irreducible k-points) on 4 vCPUs (AMD EPYC), summing to 26 s.", "Together these used 25 vCPU-minutes."]}}